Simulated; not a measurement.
{"formula": "Y3O4Br", "space_group": "Cmcm", "property": "quasiparticle band gap", "method": {"name": "G₀W₀ from r²SCAN, without phonons or spin–orbit coupling, but for the values that name the coupling", "program": "dft", "known_error": "In our tests on 25 oxides such as SnO₂, CaO and LaAlO₃, G₀W₀ from r²SCAN missed 12 measured band gaps by 0.4 eV on average, either way, and lay 0.3 above 13 edges of absorption."}, "notes": ["For the gap with spin–orbit coupling, each band edge is moved as the coupling moves it in r²SCAN.", "Excitons absorb light below this gap: by some tens of meV in a covalent semiconductor, by up to several tenths of an eV in an oxide, and by 1 to 4 eV where molecular ions or separate groups, such as NO₂⁻ or VO₄³⁻, hold them.", "The DFT code gives the quasiparticle levels, and our own scripts extrapolate them in plane waves and k-points and interpolate them onto a denser mesh of k-points.", "Coordinates of k are in the reciprocal axes of the conventional cell."], "caution": "Some of these results are doubtful; see the notes after them.", "values": {"band_gap_eV": 6.35, "gap_type": "direct, or nearly so", "valence_top_at": "Γ", "conduction_bottom_at": "Γ", "least_direct_gap_eV": 6.35, "numerical_error_eV": 0.09, "quasiparticle_weight_at_valence_top": 0.77, "quasiparticle_weight_at_conduction_bottom": 0.85, "gap_between_the_same_states_in_r²SCAN_eV": 4.97, "gap_between_the_same_states_with_bare_exchange_eV": 13.9, "band_gap_with_spin_orbit_eV": 6.35, "least_direct_gap_with_spin_orbit_eV": 6.35}, "structure": {"cell": {"a": 4.064, "b": 11.721, "c": 11.616}, "sites": [["Y", "4c", 0, 0.3819, 0.25], ["Y", "8f", 0, 0.3141, 0.603], ["O", "4c", 0, 0.5666, 0.25], ["O", "4c", 0, 0.809, 0.25], ["O", "8f", 0, 0.27, 0.0896], ["Br", "4a", 0, 0, 0]], "relaxed_in": "r²SCAN", "starting_structure": "a calculated one from the Materials Project"}, "ground_state": {"method": "r²SCAN", "program": "dft", "energy_above_hull_meV_per_atom": 0, "band_gap_eV": 4.97, "magnetic_order": "none"}, "notes_on_the_results": {"notes": ["Those differ slightly, which adds to the error of any difference between the runs, and can by itself fail a check.", "Other k-points, in another valley or along a flat band, lie so near an edge in energy that whether the gap is direct is too close to tell. Taken at face value, the valence band is 0.06 eV lower at the zone-boundary point k = (0, 0, 0.5) than at Γ.", "On 24 k-points, with the screening and the empty bands cut off at 100 eV, G₀W₀'s gap is an unconverged 5.86 eV. Extrapolating the mesh, from 12 and 24 points, changes that by −0.01 eV. Extrapolating the basis, by runs with harder PAW files and cutoffs of up to 260 eV on a coarser mesh, and by a remainder that is fitted to higher cutoffs in small cells, changes it by +0.50 eV. The numerical error is about ±0.09 eV, mostly from the basis.", "Spin–orbit coupling changes r²SCAN's gap by under 0.02 eV."]}, "run_times": {"this_property": ["G₀W₀@r²SCAN quasiparticle energies with their ground state, 2 runs (16 atoms, 692 bands, 100 eV screening cutoff): 19 s (3 k-points) and 87 s (12 k-points) on 4 vCPUs (Intel Xeon).", "G₀W₀@r²SCAN quasiparticle energies with their ground state (16 atoms, 24 k-points, 692 bands, 100 eV screening cutoff): 67 s on 16 vCPUs (Intel Xeon).", "G₀W₀@r²SCAN quasiparticle energies with their ground state, 2 runs (16 atoms, 3 k-points): 4.0 min (750 bands, 105 eV screening cutoff) and 21 min (1,405 bands, 165 eV screening cutoff) on 4 vCPUs (Intel Xeon).", "G₀W₀@r²SCAN quasiparticle energies with their ground state (16 atoms, 3 k-points, 2,708 bands, 260 eV screening cutoff): 17 min on 16 vCPUs (Intel Xeon).", "r²SCAN single point with band energies (16 atoms, 40 k-points, bands at 9 k-points): 17 s on 4 vCPUs (Intel Xeon).", "r²SCAN+SOC single point with band energies (16 atoms, 40 k-points, with a search for the band edges over many further k-points): 27 s on 16 vCPUs (Intel Xeon).", "Together these used 6.6 vCPU-hours."]}}